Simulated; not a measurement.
{"formula": "C12H18Al2Cl6S2", "space_group": "C2/c", "property": "point defect", "of": {"defect": "H vacancy", "site_is_one_of": [["H", "8f", 0.0116, 0.0043, 0.8645], ["H", "8f", 0.0505, 0.5077, 0.216], ["H", "8f", 0.0711, 0.0855, 0.6313], ["H", "8f", 0.0952, 0.2941, 0.674], ["H", "8f", 0.1137, 0.4485, 0.0235], ["H", "8f", 0.1783, 0.4296, 0.6319], ["H", "8f", 0.1562, 0.5674, 0.9805], ["H", "8f", 0.2485, 0.1299, 0.9518], ["H", "8f", 0.224, 0.1174, 0.7992]]}, "method": {"name": "HSE06 supercell at one k-point, with the atoms held where r²SCAN+rVV10 left them after a search in PBEsol, and corrected for its size", "program": "VASP 6.6.1, with our DFT code for the band gap and the permittivities, and pydefect 0.10.1 for the correction"}, "notes": ["The remaining notes are on the crystal's structure and ground state.", "In a crystal of molecules, the gap in r²SCAN+rVV10 was typically 35 to 45% narrower than by G₀W₀ in our tests."], "caution": "Some of these results are doubtful; see the notes after them.", "structure": {"cell": {"a": 18.17, "b": 10.844, "c": 13.141, "beta": 127.4}, "sites": [["Al", "8f", 0.1364, 0.1983, 0.2145], ["C", "8f", 0.0261, 0.1825, 0.7267], ["C", "8f", 0.0281, 0.4059, 0.7307], ["C", "8f", 0.0481, 0.0659, 0.6894], ["C", "8f", 0.0541, 0.2946, 0.7086], ["C", "8f", 0.1721, 0.5109, 0.0601], ["C", "8f", 0.2415, 0.0659, 0.8824], ["H", "8f", 0.0116, 0.0043, 0.8645], ["H", "8f", 0.0505, 0.5077, 0.216], ["H", "8f", 0.0711, 0.0855, 0.6313], ["H", "8f", 0.0952, 0.2941, 0.674], ["H", "8f", 0.1137, 0.4485, 0.0235], ["H", "8f", 0.1783, 0.4296, 0.6319], ["H", "8f", 0.1562, 0.5674, 0.9805], ["H", "8f", 0.2485, 0.1299, 0.9518], ["H", "8f", 0.224, 0.1174, 0.7992], ["S", "8f", 0.1393, 0.0273, 0.3265], ["Cl", "8f", 0.0052, 0.2511, 0.3969], ["Cl", "8f", 0.1742, 0.1346, 0.099], ["Cl", "8f", 0.2298, 0.329, 0.3543]], "relaxed_in": "r²SCAN+rVV10", "starting_structure": "a measured one from the Crystallography Open Database"}, "values": {"host_band_gap_eV": 5.2, "stable_charges": [1, 0, -1], "transition_levels": [{"charges": "+1/0", "above_valence_band_eV": 0.1, "below_conduction_band_eV": 5.1}, {"charges": "0/-1", "above_valence_band_eV": 4.35, "below_conduction_band_eV": 0.84}]}, "ground_state": {"method": "r²SCAN+rVV10", "program": "our DFT code", "energy_above_hull_meV_per_atom": 57, "magnetic_order": "none"}, "notes_on_the_results": {"notes": ["Charges from +3 to −1 were calculated, in a supercell of 80 atoms whose images lie 10.6 Å apart. There, at one mean-value k-point, away from Γ, VASP relaxed ten defect structures with PBEsol, and then, with r²SCAN+rVV10, the best at each charge that the defect held. A relaxation stops, often at its first step in the second functional, once it is predicted to gain under 4 meV more in the first or 8 meV in the second, and that gain is counted. One that runs out of steps may have up to 50 meV left. The size correction (after Kumagai and Oba) uses a static permittivity of 3.1 to 3.6 by axis. Of the nine sites that H has, only three were calculated.", "VASP then ran HSE06 on three of the defect's structures and on the perfect cell, with the atoms held. Those are the states that were stable in r²SCAN or might become so, and the hybrid hasn't tested any other charge. The valence-band top is the perfect cell's highest level, moved by r²SCAN's step from its k-point to the true top, and the gap of 5.2 eV is HSE06's by our DFT code.", "As the Fermi level rises through the gap, the defect's charge goes from +1 to 0, then −1. (+1/0) lies 0.10 eV above the valence-band top and 5.10 eV below the conduction-band bottom. (0/−1) lies 4.35 eV above the valence-band top and 0.84 eV below the conduction-band bottom.", "Counting from the valence-band top, the study from r²SCAN+rVV10's energies, in the same gap, has (+1/0) at 0.10 eV; (0/−1) at 4.36 eV.", "At a charge of +1, its nearest C (at first 1.08 Å away) moves about 0.3 Å outwards. At a charge of 0, with one unpaired electron and 74% of the atoms' spin on one C, its nearest C (at first 1.08 Å away) moves about 0.05 Å outwards. At a charge of −1, its nearest C (at first 1.08 Å away) moves by under 0.05 Å on average.", "At a charge of 0, HSE06 leaves a force of 0.9 eV/Å, net of any in the perfect cell, on an atom, so that state might gain up to some tenths of an eV by relaxing.", "It didn't settle on every site, so a lower one may have been missed.", "The level (+1/0) lies so near the valence-band top that the charge +1 may not be stable. In the study in r²SCAN, the last hole at a charge of +1 is bound hardly more deeply, if at all, than one that traps itself in the perfect crystal, which gains perhaps 0.25 eV with its self-interaction avoided. So it may belong or pass to the host, and that charge may not be stable. In the study in r²SCAN, the last electron at a charge of −1 is bound hardly more deeply, if at all, than one that traps itself in the perfect crystal, which gains 1.07 eV with its self-interaction avoided. So it may belong or pass to the host, and that charge may not be stable. HSE06 often makes so wide a gap too narrow, by a few tenths of an eV or, in the widest, by over 2 eV, so levels may lie further from one edge or both than is given, and one just inside the true gap may be missed.", "The remaining notes are on the crystal's structure and ground state.", "The crystal's relaxation moved far from the starting structure.", "Its volume ends 8% smaller than in the measured structure from which it began. The calculation leaves out thermal and zero-point expansion."], "on_the_method": {"known_error": "This sort of defect wasn't checked systematically, but donors' levels deeper than 0.1 eV were 0.3 eV from measured ones on average, and anion vacancies' 0.5 eV."}}, "run_times": {"this_property": ["Our DFT code, r²SCAN single point, 2 runs (80 atoms): 9 s (16 k-points) and 35 s (45 k-points) on 16 vCPUs.", "Our DFT code, r²SCAN single point with band energies, 4 runs (80 atoms): from 20 s (3×3×3 k-mesh, bands at 4 k-points) to 49 s (16 k-points, bands at 48 k-points) on 16 vCPUs (Intel Xeon), summing to 2.1 min.", "Our DFT code, HSE06 single point with band energies (80 atoms, 9 k-points, bands at 3 k-points): 4.8 min on 32 vCPUs (Intel Xeon).", "Our DFT code, r²SCAN DFPT Γ-point phonons, permittivity and Born charges with their ground state (80 atoms, 16 k-points, further k-points of its own for the field's response): 2.6 min on 16 vCPUs (AMD EPYC).", "pydefect, finite-size charge corrections, 12 runs: 2 to 3 s each on 4 vCPUs (AMD EPYC), summing to 28 s.", "Its runs, timed or not, include those on the perfect crystal, and the semilocal search for the defect's structures."]}}